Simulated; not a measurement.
{"formula": "CaMoO4", "space_group": "I4_1/a", "property": "the electronic and static permittivities, Born charges and optical vibrations at Γ", "method": {"name": "the dielectric response, starting from the crystal as relaxed in RPBE", "program": "our DFT code", "run_in": "RPBE", "as_run": ["Our DFT code calculated the response to a field and the vibrations at Γ by perturbation theory in RPBE, for the relaxed crystal."], "by_quantity": ["birefringence: RPBE, of the electrons alone, at long wavelengths; in size", "refractive index: RPBE, of the electrons alone, at long wavelengths"], "in_general": "Perturbation theory gives the electronic permittivity and, except in most magnets, the Born charges. Where it can't take the ground state's functional, another stands in. Harmonic vibrations give the ions' part. Against measurements, r²SCAN's electronic permittivity was typically 5% off (HSE06's 2%), at worst 31% high or 66% low, and the top frequency 3%. Across 120 crystals, r²SCAN's static permittivity was typically 4% off below 20, and 21% above. Our DFT code gives the electrons' response and force constants. A repeat uses VASP. Our own scripts take slopes where runs give only forces or Berry phases, impose symmetry and sum rules, find the modes, and apply Gonze and Lee's formulas."}, "notes": ["Our DFT code calculated the response to a field and the vibrations at Γ by perturbation theory in RPBE, for the relaxed crystal."], "structure": {"origin_choice": 2, "cell": {"a": 5.363, "c": 11.853}, "sites": [["Ca", "4a", 0, 0.25, 0.125], ["Mo", "4b", 0, 0.25, 0.625], ["O", "16f", 0.1403, 0.0068, 0.7069]], "relaxed_in": "RPBE", "starting_structure": "a measured one from the Crystallography Open Database"}, "values": {"electronic_permittivity": 3.69, "static_permittivity": 14.2, "refractive_index": 1.92, "birefringence": 0.004, "lowest_optical_vibration_at_Γ_in_cm⁻¹": 111, "highest_vibration_at_Γ_without_the_longitudinal_shift_in_cm⁻¹": 855, "highest_vibration_at_Γ_with_the_longitudinal_shift_in_cm⁻¹": 871}, "notes_on_the_results": {"notes": ["Electronic permittivity ε∞, with the ions held: 3.69 in the plane of a and b and 3.68 along c, with a mean of 3.69. Well below the gap and above the vibrations, the mean gives a refractive index of 1.920, and the birefringence is 0.004, with the lower index for a field along c.", "Born charges in e, as means over directions: Ca +2.95, Mo +4.13, O −1.77 (principal values −3.23, −1.12 and −0.96).", "Static permittivity, with the ions free and the cell held: 15.0 in the plane of a and b and 12.6 along c, with a mean of 14.2. Of the 10.5 that the ions add to the mean, 5.41 comes from the vibration at 150 cm⁻¹ (kinetic energy 61% Ca and 35% O), 2.03 from that at 138 cm⁻¹ (78% Ca and 16% Mo) and 1.10 from that at 139 cm⁻¹ (74% O and 18% Ca). The polar vibrations' mean frequency, weighted by what each adds and taken over inverse squares, is 159 cm⁻¹.", "Optical vibrations at Γ, without the longitudinal shift, run from 111 to 855 cm⁻¹, and number 33. The lowest one's kinetic energy is 74% Mo and 26% O, and the highest one's 100% O. With the field that a long polar wave brings, the highest frequency in any direction is 871 cm⁻¹, and that vibration's kinetic energy is 78% O and 21% Mo."]}, "run_times": {"this_calculation": ["Our DFT code, RPBE DFPT Γ-point phonons, permittivity and Born charges with their ground state (12 atoms, 75 k-points): 46 s on 16 vCPUs (Intel Xeon)."]}}